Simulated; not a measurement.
{"formula": "Ba2Au3Sn", "space_group": "Pmm2", "property": "Mössbauer parameters", "of": {"nucleus": "119Sn"}, "method": {"name": "r²SCAN", "program": "dft", "known_error": "In our tests its isomer shifts missed 27 measured ones by 0.12 mm/s on average, and its splittings were typically a quarter off, and too large for tin(II)."}, "notes": ["The parameters are for atoms at rest. Velocities are for the γ ray of 23.87 keV. The splitting has the sign of eQVzz, for the excited level's tabulated quadrupole moment Q of −132 mb (Stone, IAEA, INDC(NDS)-0833, 2021).", "The isomer shift is against CaSnO₃ or SnO₂, from the density at the nucleus by a straight line that is fitted to the measured shifts of 27 sites. How well it ranks similar crystals hasn't been tested.", "Spin–orbit coupling is left out, which can move the gradients at and beside Au and Sn. In our tests it moved some heavy elements' by next to nothing, and Bi's in Bi₂Se₃ by over half."], "values": {"sites": {"Sn": {"isomer_shift_mm_per_s": 2.05, "quadrupole_splitting_mm_per_s": -1.25, "Vzz_1e21_V_per_m2": 14.7, "asymmetry": 0.34, "Vzz_axis": "along a"}}}, "structure": {"cell": {"a": 4.268, "b": 4.916, "c": 8.425}, "sites": [["Ba", "1a", 0, 0, 0], ["Ba", "1b", 0, 0.5, 0.465], ["Au", "1c", 0.5, 0, 0.3208], ["Au", "1c", 0.5, 0, 0.6615], ["Au", "1d", 0.5, 0.5, 0.1394], ["Sn", "1d", 0.5, 0.5, 0.8034]], "relaxed_in": "r²SCAN", "starting_structure": "a calculated one from the Alexandria database"}, "ground_state": {"method": "r²SCAN", "program": "dft", "energy_above_hull_meV_per_atom": 42, "magnetic_order": "none"}, "notes_on_the_results": {"notes": ["By Löwdin's projections, Sn's valence shell holds 1.48 s and 2.99 p electrons, of which the p orbital along the axis of Vzz holds 0.88 electrons, and the two across it 1.06 each on average. These counts move charge from anions to cations, so they compare only between sites with like neighbours, and to about 0.03 electron. In our tests an imbalance of under 0.2 electron followed the gradient poorly. In a few test crystals an s electron was worth about +3.6 mm/s of shift, and a p electron −0.4."]}, "run_times": {"this_property": ["r²SCAN single point with electric field gradients, 2 runs (6 atoms): 18 s (1,080 k-points) and 25 s (2,156 k-points) on 16 vCPUs (AMD EPYC).", "r²SCAN single point (6 atoms, 500 k-points): 34 s on 4 vCPUs (AMD EPYC).", "Together these used 14 vCPU-minutes."]}}